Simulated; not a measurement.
{"fragment": "C", "formula": "C", "covered_by": "CO*, 4 in the cell, or 4.0 a nm²", "face": "Rh(111)", "about": "Part of a network of reactions for the thermal atomic layer deposition of Rh on itself. The slab was cut from the crystal at rev-vdW-DF2's lattice (a = 3.811 Å), and is 6.6 Å thick, with its lowest 50% of atoms held. In rev-vdW-DF2's tests of this slab with Cl, CO and an adatom, a finer k-mesh than the energies' moved an energy of adsorption by up to 0.01 eV (0.6%), a wider cell (where the site was the same) by 0.04 eV (2.1%), and more held layers by 0.06 eV (3.0%), where the percentages are of those energies' mean size. The clean slab has no moment in rev-vdW-DF2, but r²SCAN+rVV10 has a magnetic state that is 3 meV an atom lower, which isn't used.", "method": "Plane-wave PAW DFT in our DFT code. rev-vdW-DF2 made the structures and vibrations, from starts that learned potentials proposed, and r²SCAN+rVV10, optB88-vdW and RPBE are single points on those structures. optB88-vdW is close kin to rev-vdW-DF2, so their agreement shows little. RPBE has no dispersion, so it binds large fragments too weakly, to the slab and to each other. A star marks what is adsorbed. Energies are electronic, with no zero-point energy unless they say so. PET-MAD ran with D3 dispersion. The slab is Rh64, with its lowest 32 atoms held, in a cell of 1.01 nm² by 22.5 Å, with a dipole correction. Its k-mesh is 2×2 shifted for structures and 3×3 shifted for energies, which are extrapolated from a Gaussian smearing of 0.2 eV. Each energy had a search for lower electronic states. rev-vdW-DF2's also tested for a magnet, and the other methods have spin only where it found one. In a bond or a structure the slab's atoms are marked (s) and the layer's (l), and z is from the slab's highest atom under the layer alone. Atoms count as bonded within 1.22 times the sum of their covalent radii plus 0.1 Å, and hollows of different stacking aren't told apart. Wavenumbers are with the slab held still, so by the reduced mass the stretch of a bond to one of its atoms is too low, by up to about half where that atom is much the lighter. The layer is held still too, so the stretch of a heavy atom's bond to one of its light atoms can be several times too low. The layer's copies are spectators, and whatever the equation names is added to them. Every structure has that same count, which stay whole on the slab but are arranged anew, and its energy is taken against the layer alone, as its own search arranged it, which needn't be the lowest way. What is added can squeeze the spectators into the rest of a small cell, which can cost more than on a wide face at this coverage. Only a metal atom that is added, bare or in a complex, may bond to spectators, and not if one of its ligands is their like. Any other bond to one counts as another species, and so as another step. Whether such a layer would form, or last at a process's temperature, isn't tested here.", "the_layer_alone_in_rev-vdW-DF2": {"copies_by_their_bonds": {"C to 3 Rh": 4}}, "known_errors": ["Against 9 binding energies of H, O and small molecules on Ru, Rh and Ir, derived from measurements, the mean absolute error was 0.33 eV (29% of the mean size) in rev-vdW-DF2, 0.49 (43%) in r²SCAN+rVV10, 0.33 (29%) in optB88-vdW and 0.29 (25%) in RPBE. In rev-vdW-DF2, all of them were too strong. RPBE's error is mostly that of NH₃ and two alkanes, which it binds too weakly or not at all. In rev-vdW-DF2, 7 differences between them of over 0.2 eV (0.61 on average) were 25% off, and 100% had the right sign. So rev-vdW-DF2 missed our pass mark (0.2 eV and 25%, with differences under 50% off and 85% right in sign). Trends between faces are barely tested. No measured case had a halogen, a precursor or a large ligand, or was on Mo or a compound.", "That check is of clean faces. Among spectators only two values were checked, water's binding among O on Ru and CO's barrier to burning among O on Rh (with 0.44 of a layer, against the measured 0.5), and the mean absolute error was 0.18 eV (20% of the mean size) in rev-vdW-DF2, 0.33 (37%) in r²SCAN+rVV10, 0.18 (21%) in optB88-vdW and 0.27 (30%) in RPBE. These are too few for a pass.", "A lower arrangement may exist. A fragment that is no step's reactant has seldom had such a start.", "Of 161 random states and tops on covered faces, a search twice as long from another seed found one lower by over 0.1 eV for 29 (18%), by 1.12 eV at most, and only a higher one for 25. It found one for 1 of the 2 that had none.", "In 14 random cases with no spin in the narrower cells, VASP's r²SCAN+rVV10 gave the saddles' heights over their two ends within 0.008 eV of this program's on average (1.0% of their mean size), and 0.04 eV at worst."], "search": "The learned potential PET-MAD relaxed 56 starts, and then 32 changes to the lowest. Another learned potential relaxed the lowest again. DFT relaxed 5 of the proposed structures.", "reaction": "CH4(g) → C* + 2 H2(g)", "its_energy_eV": {"covered": {"rev-vdW-DF2": 1.57, "r²SCAN+rVV10": 1.6, "optB88-vdW": 1.63, "RPBE": 1.97, "range": "0.40 eV, 24% of their mean size (0.06 eV without RPBE)", "signs": "agree"}, "clean": {"rev-vdW-DF2": 1.39, "r²SCAN+rVV10": 1.4, "optB88-vdW": 1.47, "RPBE": 1.76}}, "rise_from_the_clean_face_eV": {"rev-vdW-DF2": 0.18, "r²SCAN+rVV10": 0.2, "optB88-vdW": 0.16, "RPBE": 0.21, "range": "0.05 eV, 27% of their mean size (0.04 eV without RPBE)", "signs": "agree"}, "in_rev-vdW-DF2": {"bonded": "C to 3 Rh", "bonded_on_the_clean_face": "C to 3 Rh", "bonds_to_the_slab_Å": {"C1–Rh(s)": [1.88, 1.89, 1.89]}, "bader_charge_e": -0.37, "work_function_eV": {"the_layer_alone": 6.57, "with_it": 6.59}, "wavenumbers_cm-1": "507 508 560", "to_the_nearest_spectators_Å": ["C1–C(l) 4.15", "C1–C(l) 4.67", "C1–C(l) 4.74"], "structure_Å": "C1 0.00 0.00 0.95; Rh(s) -1.42 -0.80 -0.01; Rh(s) 1.42 -0.81 -0.01; Rh(s) -0.02 1.62 -0.01; C(l) 2.70 3.10 1.49; C(l) 0.03 -4.64 1.41; C(l) -0.02 4.71 1.42"}, "run_times": ["a search for a fragment's layers with the learned potential PET-MAD (104 atoms): 1,546 s on 16 vCPUs (AMD EPYC).", "anneals by molecular dynamics, and relaxations with a learned potential, and not DFT (72 atoms): 79 s on one shared H100.", "relaxations with a learned potential, and not DFT, 2 runs (72 to 73 atoms): 1 to 3 s each on one shared H100.", "rev-vdW-DF2 relaxation of a slab in our DFT code, 9 runs (72 to 73 atoms): 43 to 239 s each on 16 vCPUs (AMD EPYC, Intel Xeon).", "rev-vdW-DF2 single point on a slab in our DFT code, with a search for lower electronic states, 4 runs (72 to 73 atoms): 38 to 327 s each on 16 vCPUs (AMD EPYC, Intel Xeon).", "a search for a fragment's poses with the learned potential PET-MAD (65 atoms): 41 s on 16 vCPUs (AMD EPYC).", "a search for a fragment's poses among spectators with the learned potential PET-MAD (73 atoms): 301 s on 16 vCPUs (Intel Xeon).", "r²SCAN+rVV10 single point on a slab in our DFT code, with a search for lower electronic states, 2 runs (72 to 73 atoms): 153 to 355 s each on 16 vCPUs (AMD EPYC, Intel Xeon).", "optB88-vdW single point on a slab in our DFT code, with a search for lower electronic states, 2 runs (72 to 73 atoms): 49 to 73 s each on 16 vCPUs (AMD EPYC, Intel Xeon).", "RPBE single point on a slab in our DFT code, with a search for lower electronic states, 2 runs (72 to 73 atoms): 43 to 69 s each on 16 vCPUs (AMD EPYC, Intel Xeon).", "rev-vdW-DF2 force constants of an adsorbate by finite differences in our DFT code (73 atoms): 188 s on 16 vCPUs (Intel Xeon)."]}